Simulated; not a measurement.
{"formula": "Ba2ScSbO6", "space_group": "Fm-3m", "property": "point defect", "of": {"defect": "Sc on Sb's site"}, "method": {"name": "HSE06 supercell at one k-point, with the atoms held where r²SCAN left them after a search in PBEsol, and corrected for its size", "program": "VASP 6.6.1, with our DFT code for the band gap and the permittivities, and pydefect 0.10.1 for the correction"}, "notes": ["Where Sc has a partly filled d or f shell, its levels are less sure, since its structures and spins come from semilocal functionals, and a hybrid too can misplace such a shell.", "This Sc has no valence electron left to give once the defect's charge is −2, so at 0 the further holes are on the host's atoms. Only the nearest neighbours are listed, so longer bonds may be left out.", "The remaining notes are on the crystal's structure and ground state.", "The gap in r²SCAN is typically 20 to 30% too narrow, by our tests."], "caution": "Some of these results are doubtful; see the notes after them.", "values": {"host_band_gap_eV": 5.34, "stable_charges": null, "transition_levels": [{"charges": "+1/0", "above_valence_band_eV": null, "below_conduction_band_eV": null}, {"charges": "0/-1", "above_valence_band_eV": null, "below_conduction_band_eV": null}, {"charges": "-1/-2", "above_valence_band_eV": 0.84, "below_conduction_band_eV": 4.5}]}, "structure": {"cell": {"a": 8.221}, "sites": [["Ba", "8c", 0.25, 0.25, 0.25], ["Sc", "4a", 0, 0, 0], ["Sb", "4b", 0.5, 0.5, 0.5], ["O", "24e", 0.257, 0, 0]], "relaxed_in": "r²SCAN", "starting_structure": "a calculated one from the Materials Cloud three-dimensional crystals database, as copied in the data set Massive Atomic Diversity"}, "ground_state": {"method": "r²SCAN", "program": "our DFT code", "energy_above_hull_meV_per_atom": 0, "magnetic_order": "none"}, "notes_on_the_results": {"notes": ["Charges from +2 to −2 were calculated, in a supercell of 60 atoms whose images lie 10.1 Å apart. There, at one mean-value k-point, away from Γ, VASP relaxed 16 defect structures with PBEsol, and then, with r²SCAN, the best at each charge that the defect held. A relaxation stops, often at its first step in the second functional, once it is predicted to gain under 4 meV more in the first or 8 meV in the second, and that gain is counted. One that runs out of steps may have up to 50 meV left. The size correction (after Kumagai and Oba) uses a static permittivity of 20.", "VASP then ran HSE06 on five of the defect's structures and on the perfect cell, with the atoms held. Those are the states that were stable in r²SCAN or might become so, with any other spin that lay lowest in PBEsol but that neither of the two could hold, and the hybrid hasn't tested any other charge. The valence-band top is the perfect cell's highest level, moved by r²SCAN's step from its k-point to the true top, and the gap of 5.3 eV is HSE06's by our DFT code. These values leave out spin–orbit coupling, which hardly changes the ground state's gap.", "The study in r²SCAN has these doubts. The closed shell at a charge of 0 came out unstable beside a stable open one, from whose structure it wasn't started. So a lower form or spin of it may have been missed, and its energy and levels aren't settled. The hybrid ran only on its structures, so a level beside a charge of 0 isn't settled here either.", "As the Fermi level rises through the gap, the defect's charge seems to go from +1 to 0, then −1, then −2. (+1/0) isn't settled, and came out 0.28 eV above the valence-band top and 5.06 eV below the conduction-band bottom. (0/−1) isn't settled, and came out 0.77 eV above the valence-band top and 4.57 eV below the conduction-band bottom. (−1/−2) lies 0.84 eV above the valence-band top and 4.50 eV below the conduction-band bottom.", "Counting from the valence-band top, the study from r²SCAN's energies, in the same gap, has (+1/−1) at 0.54 eV; (−1/−2) at 1.08 eV. Not all of that study's levels are settled.", "At a charge of −2, it has 6 O at 2.11 Å, where Sb had 6 O at 2.00 Å. At a charge of −1, with one unpaired electron and 65% of the atoms' spin on one O, it has 6 O at 2.03 to 2.17 Å, where Sb had 6 O at 2.00 Å. At a charge of 0, it has 6 O at 1.98 to 2.11 Å, where Sb had 6 O at 2.00 Å, and 2 O atoms have moved 0.7 to 0.8 Å off their sites, and two O have formed a bond of 1.52 Å. At a charge of +1, with one unpaired electron and 45% of the atoms' spin on two O, it has 6 O at 1.97 to 2.11 Å, where Sb had 6 O at 2.00 Å, and lies 0.3 Å off the site, and 2 O atoms have moved 0.7 Å off their sites, and two O have formed a bond of 1.49 Å.", "At a charge of +1, HSE06 leaves a force of 0.8 eV/Å, net of any in the perfect cell, on an atom, so that state might gain up to some tenths of an eV by relaxing.", "HSE06 often makes so wide a gap too narrow, by a few tenths of an eV or, in the widest, by over 2 eV, so levels may lie further from one edge or both than is given, and one just inside the true gap may be missed."], "on_the_method": {"known_error": "This sort of defect wasn't checked systematically, but donors' levels deeper than 0.1 eV were 0.3 eV from measured ones on average, and anion vacancies' 0.5 eV."}}, "run_times": {"this_property": ["Our DFT code, HSE06 single point (10 atoms, 4×4×4 k-mesh): 12 s on 16 vCPUs (Intel Xeon).", "Our DFT code, r²SCAN single point with band energies (10 atoms, 5×5×5 k-mesh, bands at 4 k-points): 8 s on 4 vCPUs (Intel Xeon).", "Our DFT code, r²SCAN DFPT Γ-point phonons, permittivity and Born charges with their ground state (10 atoms, 4×4×4 k-mesh, further k-points of its own for the field's response): 37 s on 4 vCPUs (AMD EPYC).", "pydefect, finite-size charge corrections, 24 runs: 2 to 5 s each on 4 vCPUs, summing to 77 s.", "Its runs, timed or not, include those on the perfect crystal, and the semilocal search for the defect's structures."]}}